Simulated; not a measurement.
{"formula": "CaAg2TeS4", "space_group": "Imma", "property": "relaxed structure and formation energy", "method": {"name": "r²SCAN", "program": "dft", "known_error": "On compounds other than oxides and halides in our tests, it missed measured formation enthalpies by 0.06 eV per atom and volumes by 1.6% on average. Its competing phases and elements may have used any of our builds. Put on one zero, their energies agreed within 0.13 meV per atom in nine of ten, but about one magnetic run in fifty ended in another state."}, "notes": ["The values with spin–orbit coupling rest on a further run, with no atom moved. All the others leave it out.", "The hull is built from a list of measured and predicted phases of these elements, in the same method. Most of those were relaxed by a learned potential and then loosely by DFT, which in a few left the potential's cell as it was.", "In our tests the cohesive energies of 22 transition metals missed by 0.4 eV per atom on average, and a compound carries its elements' errors in proportion.", "A label such as Ag1 counts that element's sites, in the structure's order.", "The formation energy is relative to fcc Ag, fcc Ca, trigonal Te and orthorhombic S₈.", "Our list of phases has no other structure of this formula, so none was compared.", "r²SCAN puts Cu's and Ag's filled d levels too high, so such a compound's gap is typically 0.6 to 1.1 eV too narrow, and can close."], "caution": "Some of these results are doubtful; see the notes after them.", "structure": {"cell": {"a": 7.668, "b": 7.833, "c": 11.35}, "sites": [["Ag", "4a", 0, 0, 0], ["Ag", "4c", 0.25, 0.25, 0.25], ["Ca", "4b", 0, 0, 0.5], ["Te", "4d", 0.25, 0.25, 0.75], ["S", "8h", 0, 0.0014, 0.2516], ["S", "8i", 0.2432, 0.25, 0.9843]], "relaxed_in": "r²SCAN", "before_relaxation": {"source": "a calculated one from the Alexandria database", "space_group": "Imma", "cell": {"a": 7.658, "b": 7.805, "c": 11.629}, "sites": [["Ag", "4a", 0, 0, 0], ["Ag", "4c", 0.25, 0.25, 0.25], ["Ca", "4b", 0, 0, 0.5], ["Te", "4d", 0.25, 0.25, 0.75], ["S", "8h", 0, 0.0053, 0.2551], ["S", "8i", 0.2398, 0.25, 0.9791]]}}, "values": {"formation_energy_eV_per_atom": -0.579, "energy_above_hull_meV_per_atom": 103, "cohesive_energy_eV_per_atom": 3.32, "band_gap_eV": 0.0, "states_at_fermi_level_per_eV_per_atom": 0.05, "unenhanced_sommerfeld_coefficient_mJ_per_K2_per_mol_of_atoms": 0.12, "density_g_per_cm3": 4.98, "volume_Å3_per_atom": 21.31, "magnetic_order": "none", "formation_energy_with_spin_orbit_eV_per_atom": -0.573, "band_gap_with_spin_orbit_eV": 0.0, "states_at_fermi_level_with_spin_orbit_per_eV_per_atom": 0.06, "dimensions_of_bonding": 3, "is_polar": false, "nearest_neighbours_Å": {"Te–S": 2.66, "Ag–S": 2.71, "Ca–S": 2.78}, "neighbours": {"Ag1": "6 S (4 at 2.71 and 2 at 2.86 Å) [AgS₆ octahedron, angles 86 to 94°]", "Ag2": "6 S (4 at 2.73 and 2 at 3.02 Å) [AgS₆ octahedron, uneven bonds]", "Ca": "6 S (4 at 2.78 and 2 at 2.82 Å) [CaS₆ octahedron, angles 86 to 94°]", "Te": "6 S (2 at 2.66 and 4 at 2.75 Å) [TeS₆ octahedron]", "S1": "3 Ag (2 at 2.73 and 1 at 2.86 Å), 2 Te at 2.75 Å and 1 Ca at 2.82 Å", "S2": "1 Te at 2.66 Å, 3 Ag (2 at 2.71 and 1 at 3.02 Å) and 2 Ca at 2.78 Å"}, "shortest_distances_of_other_pairs_Å": {"Ag–Ag": 3.83, "Ag–Ca": 3.83, "Ca–Ca": 3.92}, "lowest_mixture_of_other_formulas": [{"formula": "Ag2TeS3", "space_group": "Cc", "share_of_atoms": 0.75, "formation_energy_eV_per_atom": -0.09, "structure_is_from": "the Materials Project"}, {"formula": "CaS", "space_group": "Fm-3m", "share_of_atoms": 0.25, "formation_energy_eV_per_atom": -2.461, "structure_is_from": "the Materials Project"}], "energy_above_that_mixture_meV_per_atom": 103}, "notes_on_the_results": {"notes": ["DFT reaches this structure both by itself and after a learned potential has taken the relaxation's first steps. No distortion of lower symmetry was looked for, except any that an order of spins or orbitals brings, so the crystal may be unstable against one.", "The states at the Fermi level are averaged over about 0.1 eV. Its bands overlap so little that this average may be what gives it most of them, so they and the Sommerfeld coefficient are only rough.", "Through its 6 S, Ag1 shares edges with 6 Ag, 2 Ca and 4 Te, and corners with 6 Ca. Through its 6 S, Ag2 shares edges with 6 Ag, 4 Ca and 2 Te, and corners with 6 Te. Through its 6 S, Ca shares edges with 6 Ag, 2 Ca and 4 Te, and corners with 6 Ag. Through its 6 S, Te shares edges with 6 Ag, 4 Ca and 2 Te, and corners with 6 Ag.", "No lower state came from starting with parallel spins.", "It has no gap, as the valence and conduction bands overlap, by at least 0.11 eV.", "With spin–orbit coupling it has no gap, as the valence and conduction bands overlap by at least 0.10 eV. Without it there is none, as they overlap by at least 0.11 eV. The two overlaps come from different k-points, so a change in them needn't all be the coupling's."]}, "run_times": {"relaxation_and_ground_state": ["The learned potential PET-MAD, first guess at the structure, which DFT may not use (16 atoms): 12 s on 4 vCPUs (AMD EPYC).", "r²SCAN single point, 5 runs (16 atoms): from 16 s (3×3×3 k-mesh, spin-polarised) to 23 s (128 k-points) on 4 vCPUs (AMD EPYC), summing to 98 s.", "r²SCAN single point, 3 runs (16 atoms): from 12 s to 16 s (both of those: 5×5×5 k-mesh, spin-polarised, light settings) on 16 vCPUs (AMD EPYC), summing to 40 s.", "r²SCAN relaxation (16 atoms, 72 k-points, 6 steps): 10 s on 16 vCPUs (AMD EPYC).", "r²SCAN relaxation (16 atoms, 3×3×3 k-mesh, 5 steps): 18 s on 4 vCPUs (AMD EPYC).", "r²SCAN single point with band energies, 2 runs (16 atoms, 5×5×5 k-mesh): 21 s (bands at 104 k-points) and 35 s (bands at 371 k-points) on 16 vCPUs (AMD EPYC).", "r²SCAN single point with band energies (16 atoms, 5×5×5 k-mesh, bands at 11 k-points): 23 s on 4 vCPUs (AMD EPYC).", "r²SCAN single point with density of states (16 atoms, 4×4×4 k-mesh, 8×8×8 k-mesh for the density of states): 15 s on 16 vCPUs (AMD EPYC).", "r²SCAN+SOC single point with density of states (16 atoms, 4×4×4 k-mesh, 8×8×8 k-mesh for the density of states): 49 s on 16 vCPUs (AMD EPYC).", "r²SCAN+SOC single point with band energies (16 atoms, 4×4×4 k-mesh, bands at 10 k-points): 20 s on 16 vCPUs (AMD EPYC).", "Together these used 61 vCPU-minutes."]}}